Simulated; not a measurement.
{"formula": "Sr2RhAs2", "space_group": "C2/m", "property": "plasma frequency and Fermi velocity", "method": {"name": "r²SCAN+rVV10", "program": "The DFT code and BoltzTraP2 26.3.1", "known_error": "In our tests on 28 metals, its plasma frequencies missed the measured ones by 13% in the median and were mostly too high, most of all in the magnets Fe and FeSn, at 1.7 and 2.6 times the measured."}, "notes": ["BoltzTraP2 interpolated the bands from 637 irreducible k-points. The sums over the Fermi surface are at 300 K, without spin–orbit coupling. The plasma frequency is Drude's, unscreened. All electrons are taken to have one mean free path λ, which isn't calculated. Correlations that make electrons heavier are left out."], "values": {"plasma_frequency_eV": 2.92, "rms_fermi_velocity_1e5_m_per_s": 3.92, "resistivity_times_mean_free_path_1e-16_ohm_m2": 24.5, "lowest_plasma_frequency_eV": 1.48, "highest_plasma_frequency_eV": 4.38, "resistivity_times_mean_free_path_along_best_axis_1e-16_ohm_m2": 11.5, "resistivity_times_mean_free_path_along_worst_axis_1e-16_ohm_m2": 76.7}, "structure": {"cell": {"a": 11.549, "b": 4.267, "c": 11.529, "beta": 120.04}, "sites": [["Sr", "4i", 0.0105, 0, 0.1551], ["Sr", "4i", 0.1666, 0, 0.6052], ["Rh", "4i", 0.2962, 0, 0.1434], ["As", "4i", 0.3145, 0, 0.9295], ["As", "4i", 0.4745, 0, 0.6479]], "relaxed_in": "r²SCAN+rVV10", "starting_structure": "a calculated one from the Alexandria database"}, "ground_state": {"method": "r²SCAN+rVV10", "program": "dft", "energy_above_hull_meV_per_atom": 106, "magnetic_order": "none"}, "notes_on_the_results": {"notes": ["The plasma frequency is 4.38 eV along b, 2.03 at 7° from the normal to the bc plane and 1.48 at 7° from c, with a root mean square of 2.92. On their own k-mesh, these sums have 0.52 states per eV and atom at the Fermi level.", "The resistivity times λ is 11.5 × 10⁻¹⁶ Ω m² along b, 43.8 at 8° from the normal to the bc plane and 76.7 at 8° from c, with a harmonic mean of 24.5."]}, "run_times": {"this_property": ["r²SCAN+rVV10 single point with band energies, 5 runs (10 atoms, 225 k-points): from 16 s (bands at 88 k-points) to 1.7 min (bands at 320 k-points) on 16 vCPUs (Intel Xeon), summing to 4.7 min.", "BoltzTraP2, band interpolation and Boltzmann transport, 3 runs (10 atoms, 6 bands): from 3 s (88 irreducible k-points) to 4 s (637 irreducible k-points) on 4 vCPUs (AMD EPYC), summing to 10 s.", "Together these used 75 vCPU-minutes."]}}